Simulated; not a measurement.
{"formula": "ZnBr2·2H2O", "space_group": "Immm", "property": "effective masses", "method": {"name": "r²SCAN+rVV10 without spin–orbit coupling or phonons, as the bare bands' conductivity masses, averaged over each edge's carriers at 300 K", "program": "The DFT code and BoltzTraP2 26.3.1"}, "notes": ["A carrier's mass is the harmonic mean over directions.", "The distance to the next band is the least at one k-point, among the states within 0.1 eV of the edge.", "The remaining notes are on the crystal's structure and ground state.", "In a crystal of molecules, the gap in r²SCAN+rVV10 was typically 35 to 45% narrower than by G₀W₀ in our tests."], "caution": "Some of these results are doubtful; see the notes after them.", "values": {"electron_mass_mₑ": 0.38, "electron_masses_by_direction_mₑ": {"along a": 0.36, "along b": 0.38, "along c": 0.39}, "electron_density_of_states_mass_mₑ": 0.37, "effective_density_of_conduction_states_at_300_K_per_cm3": 5.7e+18, "conduction_bottom_at": "Γ", "distance_to_the_next_conduction_band_eV": 0.71, "hole_mass_mₑ": 3.6, "hole_masses_by_direction_mₑ": {"along a": 1.4, "along b": 15, "along c": 16}, "hole_density_of_states_mass_mₑ": 6.5, "effective_density_of_valence_states_at_300_K_per_cm3": 4.1e+20, "valence_top_at": "Γ", "distance_to_the_next_valence_band_eV": 0.0}, "structure": {"cell": {"a": 7.594, "b": 10.61, "c": 10.109}, "sites": [["Zn", "2a", 0, 0, 0], ["Zn", "4h", 0, 0.1506, 0.5], ["O", "4g", 0, 0.1961, 0], ["O", "8m", 0.1868, 0, 0.149], ["H", "8l", 0, 0.2484, 0.0788], ["H", "16o", 0.264, 0.0727, 0.1578], ["Br", "4f", 0.2544, 0.5, 0], ["Br", "8l", 0, 0.2853, 0.3108]], "relaxed_in": "r²SCAN+rVV10", "starting_structure": "a measured one from the Crystallography Open Database"}, "ground_state": {"method": "r²SCAN+rVV10", "program": "dft", "energy_above_hull_meV_per_atom": 1, "magnetic_order": "none"}, "notes_on_the_results": {"notes": ["The remaining notes are on the crystal's structure and ground state.", "Its volume ends 5% smaller than in the measured structure from which it began. The calculation leaves out thermal and zero-point expansion."], "on_the_method": {"known_error": "We have no test on crystals of molecules or on bands as narrow as its holes', whose masses depend strongly on the functional, and whose real carriers often hop as small polarons."}}, "run_times": {"this_property": ["r²SCAN+rVV10 single point with band energies, 6 runs (27 atoms, 3×3×3 k-mesh): from 7 s (bands at 33 k-points) to 26 s (bands at 320 k-points) on 16 vCPUs (AMD EPYC), summing to 95 s.", "r²SCAN+rVV10 single point with band energies (27 atoms, 3×3×3 k-mesh, bands at 1 k-point): 10 s on 4 vCPUs (AMD EPYC).", "BoltzTraP2, band interpolation and Boltzmann transport (27 atoms, 8 bands, 380 irreducible k-points): 13 s on 4 vCPUs (AMD EPYC).", "Together these used 27 vCPU-minutes."]}}